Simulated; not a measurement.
{"formula": "BaP10", "space_group": "Cmc2_1", "property": "band gap", "method": {"name": "HSE06, without phonons or spin–orbit coupling, but for the values that name the coupling", "program": "dft", "known_error": "In our tests on 150 semiconductors to which it gave 1 to 4 eV, HSE06 missed the measured gap by 0.3 eV on average, and was up to about 1 eV too narrow in ionic ones."}, "notes": ["HSE06's band edges were sought on its k-mesh, at points where the ground state's bands lie at or near their edges, and where its own levels pointed to a narrower gap. So a place that symmetry doesn't fix is usually taken from those bands, and is only rough.", "Coordinates of k are in the reciprocal axes of the conventional cell."], "structure": {"cell": {"a": 6.486, "b": 12.86, "c": 12.123}, "sites": [["Ba", "4a", 0, 0.1869, 0], ["P", "4a", 0, 0.0682, 0.4482], ["P", "4a", 0, 0.0908, 0.726], ["P", "4a", 0, 0.1879, 0.5779], ["P", "4a", 0, 0.39, 0.4005], ["P", "4a", 0, 0.4087, 0.2234], ["P", "4a", 0, 0.4472, 0.9404], ["P", "8b", 0.2453, 0.3747, 0.8409], ["P", "8b", 0.2496, 0.0228, 0.1906]], "relaxed_in": "r²SCAN", "starting_structure": "a calculated one from the Materials Project"}, "values": {"band_gap_eV": 1.94, "gap_type": "indirect", "valence_top_at": "Γ", "conduction_bottom_at": "near k = (0.33, 0.67, 0)", "least_direct_gap_eV": 2.04, "least_direct_gap_at": "zone-boundary point k = (0.5, 0.5, 0)", "band_gap_with_spin_orbit_eV": 1.93}, "ground_state": {"method": "r²SCAN", "program": "dft", "energy_above_hull_meV_per_atom": 0, "band_gap_eV": 1.47, "magnetic_order": "none"}, "notes_on_the_results": {"notes": ["The gap with spin–orbit coupling is HSE06's, less the 0.01 eV that the coupling takes from the gap in r²SCAN on this structure."]}, "run_times": {"this_property": ["HSE06 single point with band energies (22 atoms, 75 k-points, bands at 5 k-points): 3.2 min on 32 vCPUs (AMD EPYC).", "r²SCAN+SOC single point with band energies (22 atoms, 24 k-points, with a search for the band edges): 6.7 min on 16 vCPUs (AMD EPYC).", "Together these used 3.5 vCPU-hours.", "Of these, the runs added for a study of the band edges with spin–orbit coupling used 1.8 vCPU-hours."]}}